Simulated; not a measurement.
{"formula": "Na3AlH6", "space_group": "P2_1/c", "property": "Bader charges", "method": {"name": "r²SCAN, with Bader's analysis of the density", "program": "our DFT code", "known_error": "In our tests on over 100 crystals, our DFT code's and VASP's mean charges of an element differed by 0.01 e in the median, and by about 0.3 e at most, in perchlorates, where our DFT code's match a calculation with all the electrons."}, "notes": ["A Bader charge is not an oxidation state: in a salt it's usually smaller, and in an alloy it also counts how the atoms share the space.", "Our own script averages the atoms' charges, and gives any maximum of the density on a bond between two like atoms of a non-metal or metalloid to those atoms.", "The remaining notes are on the crystal's structure and ground state.", "The gap in r²SCAN is typically 20 to 30% too narrow, by our tests."], "values": {"mean_charges_e": {"Na": 0.85, "Al": 2.36, "H": -0.82}, "mean_basin_volumes_Å3": {"Na": 9.4, "Al": 4.6, "H": 13.2}}, "structure": {"cell": {"a": 5.312, "b": 5.503, "c": 9.297, "beta": 124.8}, "sites": [["Na", "2a", 0, 0, 0], ["Na", "4e", 0.2581, 0.0482, 0.7474], ["Al", "2d", 0.5, 0, 0.5], ["H", "4e", 0.1841, 0.045, 0.283], ["H", "4e", 0.2732, 0.6699, 0.0443], ["H", "4e", 0.3994, 0.2327, 0.0612]], "relaxed_in": "r²SCAN", "starting_structure": "a measured one, of the deuterated compound, from the Crystallography Open Database"}, "ground_state": {"method": "r²SCAN", "program": "our DFT code", "energy_above_hull_meV_per_atom": 0, "magnetic_order": "none"}, "run_times": {"this_property": ["Our DFT code, r²SCAN single point with Bader charges (20 atoms, 200 k-points): 7 s on 16 vCPUs (AMD EPYC)."]}}